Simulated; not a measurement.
{"formula": "CmZnAsO", "space_group": "P4/nmm", "property": "relaxed structure and formation energy", "method": {"name": "r²SCAN", "program": "dft", "known_error": "On compounds of Pa to Cm in our tests, with or without rVV10, it missed over 50 measured formation enthalpies by 0.07 to 0.08 eV per atom and 147 volumes by 2.2% on average."}, "notes": ["DFT took every step of the relaxation. No distortion of lower symmetry was looked for, except any that an order of spins or orbitals brings, so the crystal may be unstable against one.", "The values with spin–orbit coupling rest on a further run, with no atom moved and the spins started along c. All the others leave it out. With Pa to Cm we haven't tested the coupling's effect on the formation energy against measurement, and it can differ much between functionals and between programs.", "The hull is built from a list of measured and predicted phases of these elements, in the same method. Most of those were relaxed by a learned potential and then loosely by DFT, which in a few left the potential's cell as it was.", "In our tests the cohesive energies of Th to Cm missed by up to 1 eV per atom.", "The density takes Cm's mass number as 247.", "Our list of phases has no other structure of this formula, so none was compared.", "Nearly all the compounds of Cm from which the hull is built are copies of like elements' compounds, so a missing competing phase is likelier than usual.", "Curium has no stable isotope, so this crystal is radioactive.", "The gap in r²SCAN is typically 20 to 30% too narrow, by our tests.", "With spin–orbit coupling a gap in r²SCAN is usually too narrow, so it needn't be nearer the real one than the gap without.", "r²SCAN can choose the wrong magnetic order, or give one to a crystal that really has none."], "values": {"formation_energy_eV_per_atom": -1.924, "energy_above_hull_meV_per_atom": 0, "cohesive_energy_eV_per_atom": 4.67, "band_gap_eV": 1.2, "gap_is_direct": true, "least_direct_gap_eV": 1.2, "density_g_per_cm3": 9.36, "volume_Å3_per_atom": 17.9, "magnetic_order": "antiferromagnetic", "kind_of_order_is_decided_in_this_method": true, "net_moment_μB_per_formula_unit": 0.0, "formation_energy_with_spin_orbit_eV_per_atom": -1.908, "band_gap_with_spin_orbit_eV": 1.07, "dimensions_of_bonding": 3, "is_polar": false, "nearest_neighbours_Å": {"Cm–O": 2.32, "Zn–As": 2.55}, "neighbours": {"Cm": "4 O at 2.32 Å and 4 As at 3.31 Å [CmO₄As₄ square antiprism]", "Zn": "4 As at 2.55 Å and 4 Zn at 2.83 Å [ZnAs₄ tetrahedron, angles 103 to 113°]", "As": "4 Zn at 2.55 Å and 4 Cm at 3.31 Å", "O": "4 Cm at 2.32 Å"}, "shortest_distances_of_other_pairs_Å": {"Cm–Cm": 3.68, "Cm–Zn": 3.86}, "lowest_mixture_of_other_formulas": [{"formula": "CmZn3As3", "space_group": "R-3", "share_of_atoms": 0.583, "formation_energy_eV_per_atom": -0.643, "structure_is_by_analogy": true}, {"formula": "Cm2O3", "space_group": "Ia-3", "share_of_atoms": 0.417, "formation_energy_eV_per_atom": -3.499, "structure_is_by_analogy": true}], "energy_above_that_mixture_meV_per_atom": -91}, "structure": {"origin_choice": 2, "cell": {"a": 3.996, "c": 8.968}, "sites": [["Cm", "2c", 0.25, 0.25, 0.3684], ["Zn", "2a", 0.75, 0.25, 0], ["As", "2c", 0.25, 0.25, 0.8241], ["O", "2b", 0.75, 0.25, 0.5]], "relaxed_in": "r²SCAN", "before_relaxation": {"source": "a calculated one, made by putting other elements into a structure from the Materials Project or the Crystallography Open Database, with its cell estimated from like compounds, by learned potentials and a fit to DFT's volumes", "space_group": "P4/nmm", "origin_choice": 2, "cell": {"a": 3.992, "c": 9.013}, "sites": [["Cm", "2c", 0.25, 0.25, 0.3732], ["Zn", "2a", 0.75, 0.25, 0], ["As", "2c", 0.25, 0.25, 0.8225], ["O", "2b", 0.75, 0.25, 0.5]]}}, "notes_on_the_results": {"notes": ["Through its 4 As and 4 O, Cm shares faces with 4 Cm, edges with 4 Cm and 4 Zn, and corners with 4 Cm and 8 Zn. Through its 4 As, Zn shares edges with 4 Cm and 4 Zn, and corners with 8 Cm and 4 Zn (Zn–As–Zn 103°).", "The formation energy is relative to antiferromagnetic distorted double hcp Cm, hcp Zn, black As (not its usual form) and O₂ molecules.", "The relaxed crystal is itself among the listed phases, one built by analogy with a form of GdZnAsO.", "The band gap is direct, at Γ."]}, "run_times": {"relaxation_and_ground_state": ["r²SCAN single point, 10 runs (spin-polarised): from 22 s (8 atoms, 64 k-points, light settings) to 90 s (32 atoms, 16 k-points, light settings) on 4 vCPUs (Intel Xeon), summing to 7.3 min.", "r²SCAN relaxation, 2 runs (8 atoms, 64 k-points, spin-polarised): 2.1 min (7 steps) and 2.3 min (6 steps) on 4 vCPUs (Intel Xeon).", "r²SCAN single point with band energies, 3 runs (8 atoms, spin-polarised): from 34 s (75 k-points, bands at 10 k-points) to 1.9 min (294 k-points, bands at 63 k-points) on 4 vCPUs (Intel Xeon), summing to 3.7 min.", "r²SCAN+SOC single point with band energies (8 atoms, 75 k-points, bands at 10 k-points): 2.2 min on 4 vCPUs (Intel Xeon).", "r²SCAN+SOC single point with band energies (8 atoms, 75 k-points, with a search for the band edges over many further k-points): 79 s on 16 vCPUs (Intel Xeon).", "Together these used 92 vCPU-minutes."]}}